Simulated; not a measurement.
{"formula": "La2NiMnO6", "space_group": "Fm-3m", "property": "refractive index and optical absorption", "method": {"name": "r²SCAN+U by independent particles, moved to HSE06's gap, without excitons, local fields, phonons or spin–orbit coupling", "program": "dft", "known_error": "We have no test on magnets, and in our tests on 54 other crystals with direct gaps over 1.2 eV, it missed the refractive index measured below the gap by 3% on average."}, "notes": ["In a magnet one shift for all transitions is crude, and those within an ion's own shell, which colour many such crystals, are missing. r²SCAN+U misplaces the f levels of La, so the transitions from or to them are unreliable.", "The onsets share the error of HSE06's gap. In our tests on 44 magnetic insulators of 3d metals, HSE06 missed the measured gap, mostly an edge of absorption, by 0.7 eV on average, and was usually too wide.", "Coordinates of k are in the reciprocal axes of the conventional cell.", "The remaining notes are on the crystal's structure and ground state.", "In our tests on oxides, the gap in r²SCAN with a U missed measured ones by 0.5 eV on average, and was about as often too wide as too narrow.", "r²SCAN+U can choose the wrong magnetic order, or give one to a crystal that really has none."], "caution": "Some of these results are doubtful; see the notes after them.", "structure": {"cell": {"a": 7.716}, "sites": [["La", "8c", 0.25, 0.25, 0.25], ["Ni", "4a", 0, 0, 0], ["Mn", "4b", 0.5, 0.5, 0.5], ["O", "24e", 0.2564, 0, 0]], "relaxed_in": "r²SCAN+U (U = 2.4 eV on Ni and 1.7 eV on Mn)", "starting_structure": "a calculated one from the Open Quantum Materials Database"}, "values": {"refractive_index_at_long_wavelengths": 2.43, "electronic_permittivity": 5.93, "refractive_index_at_589_nm": 2.59, "abbe_number": null, "onset_of_direct_absorption_at_1_per_μm_eV": 3.39, "onset_above_band_gap_eV": 0.93, "onset_of_direct_absorption_at_10_per_μm_eV": 3.39, "direct_absorption_at_589_nm_per_μm": 0, "efficiency_of_an_ideal_solar_cell_0.5_μm_thick_by_direct_absorption_percent": 1.2}, "ground_state": {"method": "r²SCAN+U", "program": "dft", "energy_above_hull_meV_per_atom": 34, "magnetic_order": "ferromagnetic"}, "notes_on_the_results": {"notes": ["Every transition is moved up by 0.96 eV, which makes the least direct gap 3.39 eV, as in HSE06. The band gap in HSE06 is 2.46 eV, and without phonons nothing is absorbed between the two.", "The transition across r²SCAN+U's least direct gap, at a point near k = (0.61, 0.33, 0.06), is allowed: its Kane energy 2|p|²/m is 2.03 eV, as a mean over polarisations.", "Up to 10 eV, the mean ε₂, smoothed by 0.1 eV, has peaks of 9.3 at 3.5 eV, 6.1 at 6.6 eV and 6.5 at 8.6 eV.", "The index rises by 0.1569 from 656 to 486 nm, for an Abbe number of 10.2, which doesn't count, since with phonons the crystal would absorb some of that light across its indirect gap.", "Sunlight (AM1.5G) offers 6.7 mA/cm² above the band gap of 2.46 eV, of which a film 500 nm thick on a mirror, with no reflection at its front, absorbs 0.6 by direct transitions. With only the radiative loss of a perfect absorber with that gap, a film's efficiency would be 1.2%. With so indirect a gap a real film also absorbs with a phonon's help, as silicon does, and could be far more efficient.", "The remaining notes are on the crystal's structure and ground state.", "The crystal lies 34 meV per atom above another structure of this formula, one from the Materials Project in space group P2_1/c."]}, "run_times": {"this_property": ["HSE06 single point with band energies (10 atoms, 4×4×4 k-mesh, bands at 2 k-points, spin-polarised): 21 s on 16 vCPUs (AMD EPYC).", "r²SCAN+U single point with independent-particle optics (10 atoms, 8×8×8 k-mesh, 110 bands, k·p interpolation between the k-points, spin-polarised): 68 s on 4 vCPUs (AMD EPYC).", "r²SCAN+U single point with independent-particle optics (10 atoms, 8×8×8 k-mesh, 1 k-point for the optics, 49 empty bands, spin-polarised): 39 s on 4 vCPUs (AMD EPYC).", "Together these used 13 vCPU-minutes."]}}